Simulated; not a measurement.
{"formula": "Ba2AuSi2", "space_group": "C2/m", "property": "Mössbauer parameters", "of": {"nucleus": "197Au"}, "method": {"name": "r²SCAN", "program": "dft", "known_error": "Those of linear gold(I) were 11 to 38% too small, and those of square-planar gold(III) up to 1.9 mm/s off, most of all where the measured one is near zero."}, "notes": ["Spin–orbit coupling is left out, which can move the gradients at and beside Au. In our tests it moved some heavy elements' by next to nothing, and Bi's in Bi₂Se₃ by over half.", "The line was fitted to shifts from −1.47 to +2.45 mm/s, so one outside that range may be further off."], "caution": "The crystal's structure or ground state is in some doubt; see the notes after the results.", "values": {"sites": {"Au": {"isomer_shift_mm_per_s": null, "quadrupole_splitting_mm_per_s": 5.08, "Vzz_1e21_V_per_m2": 47.8, "asymmetry": 0.12, "Vzz_axis": "at 89° to its shortest bond (to Si)"}}}, "structure": {"cell": {"a": 12.239, "b": 4.572, "c": 12.615, "beta": 125.07}, "sites": [["Ba", "4i", 0.0714, 0, 0.3469], ["Ba", "4i", 0.2087, 0, 0.0952], ["Au", "4i", 0.2287, 0, 0.6807], ["Si", "4i", 0.3864, 0, 0.4144], ["Si", "4i", 0.5158, 0, 0.1034]], "relaxed_in": "r²SCAN", "starting_structure": "a guess, made by putting other elements into a known structure and scaling its cell"}, "ground_state": {"method": "r²SCAN", "program": "dft", "energy_above_hull_meV_per_atom": 68, "magnetic_order": "none"}, "notes_on_the_results": {"notes": ["The parameters are for atoms at rest. Velocities are for the γ ray of 77.3 keV. The splitting has the sign of eQVzz, for the ground level's tabulated quadrupole moment Q of +547 mb (Stone, IAEA, INDC(NDS)-0833, 2021).", "At Au the isomer shift comes out as +4.30 mm/s.", "By Löwdin's projections in the DFT code, Au's d orbitals hold 9.60 electrons, and dxy + dx²−y² − (dxz + dyz)/2 − dz² is −0.04, with z along the axis of Vzz. These counts move charge from anions to cations, so they compare only between sites with like neighbours, and to about 0.03 electron. A positive imbalance makes Vzz more positive, but uneven p orbitals, which aren't counted, often outweigh it.", "The isomer shift is against a source in Pt, from the density at the nucleus by a straight line that is fitted to the measured shifts of 12 sites. It misses those by nearly a fifth of their range, so the shift isn't given as a value.", "The remaining notes are on the crystal's structure and ground state.", "The crystal's relaxation moved far from the starting structure."]}, "run_times": {"this_property": ["r²SCAN single point with electric field gradients (10 atoms, 1,512 k-points): 84 s on 16 vCPUs (Intel Xeon).", "r²SCAN single point with electric field gradients on a coarser k-mesh as a check (10 atoms, 675 k-points): 80 s on 4 vCPUs (Intel Xeon).", "r²SCAN single point (10 atoms, 384 k-points): 16 s on 16 vCPUs (AMD EPYC).", "Together these used 32 vCPU-minutes."]}}